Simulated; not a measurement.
{"formula": "CaYIr", "space_group": "C2/m", "property": "electric field gradients and quadrupole couplings", "method": {"name": "r²SCAN", "program": "dft", "known_error": "These runs use's own PAW data, which differ from the ground state's."}, "notes": ["The gradients are for atoms at rest. Vzz is the tensor's principal value of largest size. A coupling is the size of eQVzz/h, for the isotope's tabulated quadrupole moment Q (Stone, IAEA, INDC(NDS)-0833, 2021).", "Spin–orbit coupling is left out, which can move the gradients at and beside Ir. In our tests it moved some heavy elements' by next to nothing, and Bi's in Bi₂Se₃ by over half."], "caution": "Some of these results are doubtful; see the notes after them.", "values": {"sites": {"Ca": {"Vzz_1e21_V_per_m2": 1.87, "asymmetry": 0.93, "isotope": "43Ca", "quadrupole_coupling_size_MHz": 1.84, "highest_NQR_line_MHz": 0.358}, "Y": {"Vzz_1e21_V_per_m2": 4.66, "asymmetry": 0.04}, "Ir": {"Vzz_1e21_V_per_m2": 14.3, "asymmetry": 0.56, "Vzz_axis": "along b", "isotope": "191Ir", "quadrupole_coupling_size_MHz": 283, "highest_NQR_line_MHz": 149}}}, "structure": {"cell": {"a": 11.946, "b": 4.099, "c": 8.126, "beta": 126.6}, "sites": [["Ca", "4i", 0.0767, 0, 0.365], ["Y", "4i", 0.3118, 0, 0.908], ["Ir", "4i", 0.3776, 0, 0.3145]], "relaxed_in": "r²SCAN", "starting_structure": "a calculated one from the Alexandria database"}, "ground_state": {"method": "r²SCAN", "program": "dft", "energy_above_hull_meV_per_atom": 62, "magnetic_order": "none"}, "notes_on_the_results": {"notes": ["By Löwdin's projections in the DFT code, Ir's d orbitals hold 8.25 electrons, and dxy + dx²−y² − (dxz + dyz)/2 − dz² is −0.09, with z along the axis of Vzz. These counts move charge from anions to cations, so they compare only between sites with like neighbours, and to about 0.03 electron. A positive imbalance makes Vzz more positive, but uneven p orbitals, which aren't counted, often outweigh it.", "The gradient at Ir is less sure than the known error says.", "At Ca and Y, a coarser mesh of k-points may change the gradient by up to a quarter, or by 0.04 × 10²¹ V/m² where it is small.", "Where the asymmetry is near 1, Vzz's sign and axis say little."]}, "run_times": {"this_property": ["r²SCAN single point with electric field gradients (6 atoms, 2,400 k-points): 3.3 min on 4 vCPUs (Intel Xeon).", "r²SCAN single point with electric field gradients on a coarser k-mesh as a check (6 atoms, 1,176 k-points): 86 s on 4 vCPUs (Intel Xeon).", "r²SCAN single point (6 atoms, 540 k-points): 33 s on 4 vCPUs (Intel Xeon).", "Together these used 21 vCPU-minutes."]}}